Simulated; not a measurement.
{"formula": "YPS4", "space_group": "I4_1/acd", "property": "point defect", "of": {"defect": "interstitial S"}, "method": {"name": "DD-RSH-CAM supercell at one k-point, with the atoms held where r²SCAN left them after a search in PBEsol, and corrected for its size", "program": "VASP 6.6.1, with our DFT code for the band gap and the permittivities, and pydefect 0.10.1 for the correction"}, "notes": ["Charges from +2 to −2 were calculated, in a supercell of 48 atoms whose images lie 10.7 Å apart. There, at one mean-value k-point, away from Γ, VASP relaxed 16 defect structures with PBEsol, and then, with r²SCAN, the best at each charge that the defect held. A relaxation stops, often at its first step in the second functional, once it is predicted to gain under 4 meV more in the first or 8 meV in the second, and that gain is counted. One that runs out of steps may have up to 50 meV left. The size correction (after Kumagai and Oba) uses a static permittivity of 10.3 to 11.8 by axis.", "Only its likeliest places were calculated, so a lower one may have been missed. Only the nearest neighbours are listed, so longer bonds may be left out.", "The remaining notes are on the crystal's structure and ground state.", "The gap in r²SCAN is typically 20 to 30% too narrow, by our tests."], "caution": "Some of these results are doubtful; see the notes after them.", "structure": {"origin_choice": 2, "cell": {"a": 10.74, "c": 19.095}, "sites": [["Y", "8a", 0, 0.25, 0.375], ["Y", "8b", 0, 0.25, 0.125], ["P", "16e", 0.0377, 0, 0.25], ["S", "32g", 0.0661, 0.0043, 0.8391], ["S", "32g", 0.0882, 0.1133, 0.0034]], "relaxed_in": "r²SCAN", "starting_structure": "a measured one from the Crystallography Open Database"}, "values": {"host_band_gap_eV": 3.75, "stable_charges": [2, 0, -2], "transition_levels": [{"charges": "+2/0", "above_valence_band_eV": 1.2, "below_conduction_band_eV": 2.55}, {"charges": "0/-2", "above_valence_band_eV": 2.91, "below_conduction_band_eV": 0.84}]}, "ground_state": {"method": "r²SCAN", "program": "our DFT code", "energy_above_hull_meV_per_atom": 0, "magnetic_order": "none"}, "notes_on_the_results": {"notes": ["VASP then ran DD-RSH-CAM on six of the defect's structures and on the perfect cell, with the atoms held. Those are the states that were stable in r²SCAN or might become so, and the hybrid hasn't tested any other charge. The valence-band top is the perfect cell's highest level, moved by r²SCAN's step from its k-point to the true top, and the gap of 3.7 eV is DD-RSH-CAM's by our DFT code. DD-RSH-CAM's share of exact exchange falls from 100% at short range to 18% at long range, which is the inverse of the crystal's electronic permittivity, and is half way between at 0.4 Å.", "As the Fermi level rises through the gap, the defect's charge goes from +2 to 0, then −2. (+2/0) lies 1.20 eV above the valence-band top and 2.55 eV below the conduction-band bottom. It takes more than one electron at once (negative U), and there the charge +1 lies 0.23 eV higher. (0/−2) lies 2.91 eV above the valence-band top and 0.84 eV below the conduction-band bottom. It takes more than one electron at once (negative U), and there the charge −1 lies 0.39 eV higher.", "Counting from the valence-band top, the study from r²SCAN's energies, in HSE06's gap of 3.2 eV, has (+2/0) at 0.88 eV; (0/−2) at 2.50 eV. That puts (+2/0) 2.33 eV and (0/−2) 0.70 eV below HSE06's conduction-band bottom.", "At a charge of −2, it has 1 P at 2.19 Å and 2 Y at 2.66 to 2.79 Å, and one S atom has moved 0.9 Å away from it. At a charge of 0, it has 1 S at 2.07 Å. At a charge of +2, it has 2 S at 2.07 Å.", "At a charge of +2, DD-RSH-CAM leaves a force of 0.7 eV/Å, net of any in the perfect cell, on an atom, so that state might gain up to some tenths of an eV by relaxing.", "The remaining notes are on the crystal's structure and ground state.", "Only estimates put some other structures of this formula higher, so one may still be lower. They rest on stored DFT results in our DFT code's r²SCAN+rVV10, shifted by a fit to the scale of our DFT code's r²SCAN. Only the shift depends on structures that a learned potential relaxed."], "on_the_method": {"known_error": "This sort of defect wasn't checked systematically, but donors' levels deeper than 0.1 eV were 0.4 eV from measured ones on average, and anion vacancies' 0.2 eV."}}, "run_times": {"this_property": ["Our DFT code, r²SCAN DFPT permittivity and Born charges with their ground state (48 atoms, 16 k-points, further k-points of its own for the field's response): 47 s on 16 vCPUs (AMD EPYC).", "Our DFT code, RPA@r²SCAN dielectric matrix at one q-point with its ground state (48 atoms, 1 k-point, 4,594 empty bands, 100 eV screening cutoff): 8.4 min on 16 vCPUs (Intel Xeon).", "Our DFT code, DD-RSH-CAM single point (48 atoms, 2×2×2 k-mesh): 3.0 min on 32 vCPUs (Intel Xeon).", "Our DFT code, DD-RSH-CAM's screened stand-in single point with band energies (48 atoms, 2×2×2 k-mesh, bands at 2 k-points): 4.5 min on 32 vCPUs (Intel Xeon).", "Our DFT code, r²SCAN single point (48 atoms, 16 k-points): 24 s on 4 vCPUs (Intel Xeon).", "Our DFT code, HSE06 single point with band energies (48 atoms, 2×2×2 k-mesh, bands at 2 k-points): 3.5 min on 32 vCPUs (Intel Xeon).", "Our DFT code, r²SCAN single point with band energies (48 atoms, 16 k-points, bands at 4 k-points): 15 s on 16 vCPUs (Intel Xeon).", "Our DFT code, r²SCAN DFPT Γ-point phonons, permittivity and Born charges with their ground state (48 atoms, 16 k-points, further k-points of its own for the field's response): 2.5 min on 16 vCPUs (AMD EPYC).", "pydefect, finite-size charge corrections, 27 runs: 2 to 4 s each on 4 vCPUs (AMD EPYC), summing to 73 s.", "Its runs, timed or not, include those on the perfect crystal, and the semilocal search for the defect's structures."]}}